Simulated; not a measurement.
{"material": "amorphous Si₇₅Al₂₅ oxynitride with 49% N", "nominal_atomic_percent": {"Al": 9.98, "N": 29.45, "O": 30.65, "Si": 29.93}, "how_its_cells_were_made": "The learned potential PET-MAD-S 1.6 cooled 6 melts of about 101 atoms (starting temperature 3900 to 4300 K) at 85 to 95 K/ps, with its pressure corrected to DFT's, to 45% of their starting temperature, and then to 300 K in a few ps. VASP, in r²SCAN+rVV10 without spin, then relaxed each glass's atoms and volume at 0 K. Springs kept the hot anions from pairing. So fast a quench leaves more disorder than a real glass has, and the composition may really crystallise or unmix.", "cell": "Number 3 of 6. One cell's values scatter about the glass's.", "atoms_in_the_cell": {"Al": 10, "N": 30, "O": 32, "Si": 31}, "structure": {"method": "A learned potential's quench, last relaxed in r²SCAN+rVV10 by our DFT code.", "cubic_cell_side_angstrom": 10.69, "positions_angstrom": {"Al": [[5.82, 6.16, 3.36], [8.65, 10.17, 1.57], [7.1, 3.64, 4.74], [3.52, 7.77, 7.36], [3.09, 2.45, 0.61], [0.6, 6.74, 0.23], [7.05, 6.66, 6.01], [3.23, 5.37, 1.6], [5.93, 3.48, 7.9], [10.21, 10.22, 3.66]], "N": [[6.78, 3.54, 1.4], [6.03, 1.85, 3.06], [8.32, 7.84, 5.16], [1.52, 4.6, 7.25], [6.1, 10.01, 4.78], [0.48, 6.72, 9.06], [8.35, 1.26, 1.21], [10.13, 6.68, 3.79], [7.92, 2.83, 9.79], [8.44, 9.93, 3.34], [7.23, 3.37, 6.61], [3.53, 8.61, 4.32], [10.13, 3.18, 5.88], [2.11, 8.76, 7.88], [2.14, 10.41, 2.15], [0.12, 7.1, 6.63], [8.4, 2.76, 3.74], [1.48, 2.33, 1.54], [6.37, 10.53, 9.83], [0.13, 1.26, 3.79], [7.47, 6.57, 2.57], [5.81, 4.57, 9.42], [0.22, 4.01, 3.36], [5.64, 7.11, 4.89], [1.7, 8.15, 0.65], [8.07, 5.26, 5.15], [10.5, 10.28, 1.64], [1.28, 5.35, 1.5], [1.56, 10.62, 9.99], [3.93, 3.71, 1.66]], "O": [[7.76, 5.69, 0.01], [4.17, 8.81, 1.76], [8.48, 0.66, 8.38], [3.76, 0.28, 8.45], [4.07, 6.22, 3.0], [3.78, 6.5, 0.38], [9.49, 4.91, 7.72], [5.89, 7.55, 9.66], [10.24, 9.39, 8.06], [1.86, 6.36, 3.97], [7.75, 8.55, 0.48], [4.32, 1.28, 0.21], [0.76, 1.82, 7.87], [3.8, 8.96, 9.9], [9.84, 3.66, 0.87], [8.47, 10.19, 6.13], [2.2, 2.31, 5.88], [4.82, 8.74, 6.82], [7.79, 8.8, 8.4], [3.54, 4.41, 5.3], [4.87, 1.88, 5.43], [10.35, 1.6, 10.1], [2.23, 2.67, 9.77], [5.79, 4.37, 3.7], [0.18, 9.13, 4.82], [4.01, 6.15, 8.12], [3.09, 6.62, 6.04], [9.76, 7.04, 1.0], [5.82, 1.82, 8.63], [6.58, 6.24, 7.56], [4.0, 0.34, 3.6], [4.17, 3.6, 7.34]], "Si": [[5.61, 6.15, 8.83], [8.18, 6.88, 1.03], [3.32, 6.9, 4.36], [0.95, 2.97, 6.74], [5.39, 3.36, 2.36], [10.21, 7.72, 5.18], [8.76, 9.92, 7.7], [1.21, 9.76, 0.82], [3.18, 5.09, 6.85], [3.4, 8.05, 0.52], [2.71, 9.84, 9.02], [8.48, 6.46, 3.94], [5.04, 8.7, 5.21], [0.65, 5.65, 3.22], [7.78, 9.52, 4.79], [3.42, 9.67, 2.94], [7.57, 2.23, 2.35], [10.06, 2.74, 4.19], [6.86, 8.87, 9.74], [9.18, 2.34, 0.16], [8.77, 4.12, 6.48], [0.56, 3.73, 1.7], [7.29, 1.29, 9.25], [1.12, 1.55, 9.44], [4.89, 0.69, 9.54], [5.37, 0.81, 4.23], [0.56, 8.11, 7.98], [1.0, 0.98, 2.38], [7.04, 4.19, 10.53], [3.7, 2.88, 5.86], [0.23, 5.72, 7.69]]}}, "density": {"method": "The volume that VASP's r²SCAN+rVV10 gave after the learned potential's quench.", "known_error": "It was 4% from the measured density (root mean square) in 45 oxide glasses and dense films.", "g_per_cm3": 2.82}, "thermal_conductivity": {"method": "Calculated by the harmonic theory of Allen and Feldman, in r²SCAN+rVV10 without spin, by our plane-wave PAW DFT code. That relaxed the cell's atoms again at its volume, to 0.003 eV/Å, and found its force constants by perturbation theory, at 500 eV and Γ. They were interpolated to 4×4×4 wavevectors, with the long-ranged forces of the Born charges. A mode's diffusivity sums its couplings to the others by the heat flux, and we gave that sum's delta function a Gaussian's standard deviation of 1.6 meV, which is four spacings of the lower half of the modes. The modes have Bose–Einstein statistics, and the structure is frozen at every temperature. Anharmonicity, the long free paths of sound waves, any electrons' heat and a film's interfaces are left out.", "known_error": "It usually reads low, and it failed its check on films. For about 55 bulk oxide glasses at room temperature, it gave a median 0.8 of the measured value, and 0.65 to 1.1 for eight in ten. About a quarter of those were measured as diffusivities, which we multiplied by our own heat capacities. For 19 oxide and nitride films the median was 0.8 too, but that range was 0.5 to 1.6, and it predicted the changes between one laboratory's films no better than assuming none. In–Zn and In–Ga–Zn oxides read 0.45 to 0.75, and no oxide of Hf or Zr could be checked. Other temperatures are nearly unchecked, and the cold values can be much lower still, as Si₃N₄'s was at 100 K.", "at_300_k_w_per_m_k": 1.18, "along_x_y_and_z_at_300_k_w_per_m_k": [1.33, 1.2, 1.02], "by_temperature_w_per_m_k": {"100 K": 0.472, "150 K": 0.729, "200 K": 0.925, "250 K": 1.07, "300 K": 1.18, "400 K": 1.33, "500 K": 1.43, "600 K": 1.49}}, "dielectric_response": {"method": "Perturbation theory in r²SCAN+rVV10 by our DFT code, on a shifted 2×2×2 mesh, with the ions' part from the harmonic modes at Γ. One soft mode can dominate that part in a cell.", "known_error": "These weren't themselves checked against measurements. In 356 oxide cells both constants were a median 2% above those of a method in VASP, whose static constant erred by about 25% against measured oxides. That one was 1.6 to 1.8 times too high for five of nine films with much La or Zr, and only 0.4 to 0.6 of the four highest measured constants, those of Nb₂O₅, SrTa₂O₆, LaLuO₃ and a bismuth borate.", "electronic_dielectric_constant": 3.17, "static_dielectric_constant": 6.85, "mean_born_charges_e": {"Al": 2.7, "N": -2.22, "O": -1.86, "Si": 3.2}}, "run_times": ["r²SCAN+rVV10 relaxation, perturbation theory with a field and Allen–Feldman sums in our DFT code (103 atoms): 378 s on 16 vCPUs (AMD EPYC)."]}